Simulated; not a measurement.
{"material": "amorphous Si₉₁Al₉ oxynitride with 9% N", "family": "silicate glasses and oxynitrides", "design": {"base": "Si", "second": "Al", "second_percent": 9, "third": null, "third_percent": 0, "fourth": null, "fourth_percent": 0, "nitrogen": 9}, "nominal_atomic_percent": {"Al": 3.14, "N": 5.87, "O": 59.3, "Si": 31.7}, "method": "One cell of this glass, which learned potentials quenched from the melt and DFT then relaxed. One cell's values scatter about the glass's. Springs kept the hot anions from pairing. So fast a quench leaves more disorder than a real glass has, and the composition may really crystallise or unmix. VASP then calculated the cells in r²SCAN+rVV10 at one k-point, without spin. A cell counts as relaxed if no force is over 0.15 eV/Å. A learned potential proposes how the ions follow a strain or a field, and directions in which it slides are pinned. That can leave one cell's modulus a fifth too high. The moduli are Voigt's averages, an upper bound. Neighbours are counted within 1.32 times the cation's usual distance to its three nearest anions, and their means are over the cations. The mean bond length averages each kind of bond's median. The formation energy is from the elements' crystals and molecules, whose runs had their own cutoff and k-meshes, with no correction. The electrons' responses are plain r²SCAN's. The spectrum is of independent electrons on a finer mesh, with the empty bands raised by HSE06's shift. Tauc's line is fitted where α is 30,000 to 200,000 per cm, and no gap is given where it ends well below the cells' lowest transitions. The index is at 633 nm, from ε∞ in a finite field, with that spectrum's dispersion.", "check_against_measurements": {"summary": "Against measurements on dense films and bulk glasses of oxides and oxynitrides, this method's mean error, and its root-mean-square error in a change, were: density 1% low and 5% (45 cases); Young's modulus 18% low and 21% (29 cases); index 1% high and 3% (34 cases); dielectric constant κ 3% low and 37% (76 cases); Tauc gap 13% low and 23% (31 cases, and 1 with no value). Over amorphous materials of all sorts, they were 1% high and 2% for 50 bond lengths, and 1% high and 13% for 53 coordination numbers. No formation energy or thermal conductivity was compared.", "properties": {"density": {"bar": "met", "least_change_taken_as_resolved": "12%"}, "Young's modulus": {"bar": "missed, with an error in a change of 21% (23% among films), against a bar of 11% and 64% for predicting no change", "least_change_taken_as_resolved": "26%"}, "refractive index": {"bar": "missed, with an error in a change of 4.1% among films, against a bar of 3.5% and 19% for predicting no change", "least_change_taken_as_resolved": "7%"}, "dielectric constant κ": {"bar": "missed, with an error in a change of 37% (45% among films), against a bar of 15% and 90% for predicting no change", "least_change_taken_as_resolved": "57%"}, "Tauc gap": {"bar": "missed, with an error in a change of 23%, against a bar of 9% and 39% for predicting no change", "least_change_taken_as_resolved": "26%"}, "mean bond length": {"bar": "missed, with an error in a change of 2.7% among films, against a bar of 2% and 22% for predicting no change", "least_change_taken_as_resolved": "4%"}, "mean coordination number": {"bar": "missed, with an error in a change of 13% (15% among films), against a bar of 10% and 69% for predicting no change", "least_change_taken_as_resolved": "17%"}}}, "atoms_in_the_cell": {"Al": 3, "N": 7, "O": 60, "Si": 33}, "density_g_per_cm3": 2.448, "youngs_modulus_gpa": 96.961, "mean_coordination": 4.028, "mean_bond_length_angstrom": 1.655, "formation_energy_ev_per_atom": -2.695, "bulk_modulus_gpa": 59.712, "shear_modulus_gpa": 39.436, "failures": [], "structure_from_the_learned_potential": {"cubic_cell_side_angstrom": 11.193, "positions_angstrom": {"Al": [[10.465, 1.149, 6.824], [9.016, 3.693, 6.787], [6.702, 9.576, 0.376]], "N": [[4.673, 3.64, 5.674], [10.456, 4.06, 9.758], [2.615, 10.542, 8.042], [7.497, 5.782, 2.209], [4.746, 5.679, 1.457], [3.302, 0.305, 5.448], [1.703, 7.969, 9.276]], "O": [[2.304, 9.833, 1.82], [10.207, 8.062, 4.734], [3.245, 10.059, 10.587], [8.945, 0.298, 6.743], [10.841, 1.656, 8.438], [7.578, 4.037, 5.878], [6.147, 8.4, 7.622], [1.021, 2.273, 1.711], [10.829, 9.172, 8.04], [7.942, 7.588, 9.214], [3.263, 2.902, 3.2], [8.406, 8.306, 3.036], [9.943, 2.527, 5.686], [9.407, 10.727, 9.869], [4.924, 8.129, 5.441], [3.782, 4.681, 8.009], [5.218, 1.478, 4.017], [5.221, 10.162, 3.902], [9.885, 4.226, 1.292], [0.994, 0.431, 3.421], [1.154, 7.152, 6.692], [10.415, 0.272, 1.155], [7.751, 10.941, 0.634], [5.914, 5.995, 6.444], [1.825, 9.519, 4.468], [10.435, 4.652, 7.066], [9.159, 1.892, 10.692], [4.891, 4.153, 10.354], [0.798, 10.351, 10.092], [0.551, 5.964, 11.172], [10.028, 1.747, 3.155], [2.839, 2.202, 7.317], [6.169, 8.378, 1.998], [8.326, 10.109, 4.75], [7.649, 7.721, 5.53], [2.914, 3.695, 0.712], [7.96, 8.114, 0.53], [9.148, 6.034, 10.996], [6.218, 0.065, 5.99], [3.72, 8.213, 3.108], [1.38, 5.33, 8.794], [0.952, 7.71, 2.849], [8.841, 3.916, 3.656], [5.467, 6.273, 3.853], [7.879, 1.477, 4.573], [2.019, 4.454, 6.18], [0.928, 0.528, 6.111], [6.179, 4.042, 8.029], [3.116, 6.057, 10.678], [4.832, 10.196, 1.322], [5.554, 6.406, 9.213], [9.968, 6.259, 2.764], [0.442, 5.806, 4.611], [5.84, 3.793, 3.207], [10.212, 8.438, 10.523], [8.602, 2.86, 8.229], [3.225, 1.059, 1.158], [2.894, 6.479, 4.854], [5.911, 8.931, 10.2], [10.522, 6.684, 8.57]], "Si": [[8.924, 7.501, 10.464], [6.218, 7.556, 6.268], [5.836, 5.286, 2.559], [4.955, 0.206, 4.948], [10.612, 9.717, 9.592], [5.118, 4.856, 8.939], [10.984, 5.087, 8.487], [9.149, 0.371, 0.062], [0.018, 1.147, 2.291], [1.75, 11.13, 4.76], [4.251, 7.116, 4.403], [6.123, 4.372, 6.433], [2.582, 0.602, 7.043], [4.997, 9.268, 2.648], [1.709, 6.378, 10.034], [3.301, 10.69, 0.835], [2.063, 8.826, 3.041], [9.024, 4.971, 2.465], [4.698, 2.997, 4.037], [8.658, 8.565, 4.601], [7.828, 0.206, 5.604], [10.407, 5.006, 11.151], [9.752, 2.541, 9.299], [3.953, 4.9, 0.287], [10.974, 6.991, 3.76], [9.124, 2.443, 4.251], [2.635, 2.503, 1.725], [6.324, 7.822, 9.118], [7.583, 7.453, 1.996], [2.166, 9.728, 9.396], [3.32, 3.692, 6.813], [0.48, 7.75, 8.052], [1.608, 5.935, 5.711]]}}, "structure_relaxed_by_dft": {"cubic_cell_side_angstrom": 11.189, "positions_angstrom": {"Al": [[10.457, 1.14, 6.829], [9.011, 3.688, 6.787], [6.679, 9.578, 0.392]], "N": [[4.667, 3.642, 5.678], [10.461, 4.061, 9.755], [2.612, 10.543, 8.039], [7.496, 5.768, 2.201], [4.743, 5.668, 1.463], [3.286, 0.31, 5.448], [1.702, 7.973, 9.268]], "O": [[2.343, 9.853, 1.843], [10.214, 8.08, 4.72], [3.241, 10.058, 10.586], [8.94, 0.288, 6.742], [10.84, 1.652, 8.44], [7.578, 4.036, 5.876], [6.148, 8.403, 7.619], [1.021, 2.252, 1.729], [10.826, 9.179, 8.031], [7.945, 7.581, 9.208], [3.256, 2.899, 3.211], [8.4, 8.304, 3.026], [9.935, 2.516, 5.691], [9.391, 10.725, 9.863], [4.935, 8.135, 5.424], [3.782, 4.685, 8.014], [5.211, 1.473, 4.022], [5.172, 10.167, 3.883], [9.898, 4.22, 1.296], [0.969, 0.395, 3.429], [1.152, 7.159, 6.681], [10.408, 0.249, 1.158], [7.739, 10.936, 0.634], [5.914, 5.999, 6.442], [1.839, 9.501, 4.479], [10.431, 4.646, 7.061], [9.17, 1.89, 10.699], [4.894, 4.146, 10.357], [0.796, 10.356, 10.085], [0.567, 5.957, 11.166], [10.009, 1.722, 3.161], [2.832, 2.208, 7.316], [6.166, 8.373, 2.002], [8.319, 10.118, 4.727], [7.656, 7.723, 5.523], [2.901, 3.7, 0.716], [7.954, 8.115, 0.526], [9.16, 6.039, 11.003], [6.208, 0.046, 5.984], [3.716, 8.194, 3.099], [1.381, 5.345, 8.779], [0.95, 7.724, 2.833], [8.852, 3.917, 3.658], [5.479, 6.272, 3.847], [7.863, 1.485, 4.585], [2.016, 4.456, 6.181], [0.918, 0.52, 6.121], [6.174, 4.036, 8.026], [3.128, 6.05, 10.659], [4.855, 10.193, 1.302], [5.56, 6.403, 9.213], [9.967, 6.264, 2.759], [0.448, 5.812, 4.601], [5.841, 3.784, 3.215], [10.213, 8.441, 10.518], [8.6, 2.859, 8.233], [3.243, 1.071, 1.168], [2.9, 6.486, 4.861], [5.913, 8.927, 10.203], [10.516, 6.688, 8.562]], "Si": [[8.923, 7.504, 10.464], [6.223, 7.56, 6.263], [5.838, 5.27, 2.557], [4.941, 0.201, 4.952], [10.603, 9.722, 9.585], [5.121, 4.854, 8.943], [10.981, 5.09, 8.481], [9.139, 0.366, 0.068], [0.005, 1.13, 2.297], [1.741, 11.115, 4.769], [4.259, 7.108, 4.397], [6.119, 4.376, 6.428], [2.569, 0.609, 7.046], [4.984, 9.258, 2.635], [1.718, 6.383, 10.027], [3.322, 10.702, 0.828], [2.071, 8.827, 3.042], [9.026, 4.97, 2.461], [4.693, 2.994, 4.044], [8.659, 8.572, 4.589], [7.816, 0.203, 5.603], [10.415, 5.005, 11.152], [9.755, 2.542, 9.306], [3.95, 4.895, 0.291], [10.974, 6.997, 3.751], [9.115, 2.441, 4.252], [2.631, 2.509, 1.733], [6.325, 7.825, 9.116], [7.579, 7.442, 1.988], [2.165, 9.729, 9.391], [3.317, 3.698, 6.817], [0.479, 7.756, 8.044], [1.609, 5.938, 5.708]]}}, "run_times": ["melt and quench on the learned potential PET-MAD-S 1.6 (with VASP's single points, to correct its pressure), 6 runs (98 to 103 atoms): 6,279 to 7,571 s each on 4 vCPUs (AMD EPYC).", "r²SCAN+rVV10 relaxation in VASP, 6 runs (98 to 103 atoms): 372 to 1,783 s each on 16 vCPUs (AMD EPYC).", "r²SCAN response to a field in VASP, 4 runs (98 to 103 atoms): 1,293 to 1,716 s each on 16 vCPUs (AMD EPYC).", "r²SCAN response to a field in VASP (again, by damped steps, as the Born charges had missed their sum rule), 4 runs (98 to 103 atoms): 1,289 to 2,107 s each on 16 vCPUs (AMD EPYC).", "r²SCAN+rVV10 force constants in VASP, 4 runs (98 to 103 atoms): 431 to 864 s each on 16 vCPUs (AMD EPYC).", "r²SCAN+rVV10 elastic constants in VASP, 6 runs (98 to 103 atoms): 842 to 1,275 s each on 16 vCPUs (AMD EPYC, Intel Xeon).", "HSE06 levels in VASP, 4 runs (98 to 103 atoms): 111 to 199 s each on 16 vCPUs (AMD EPYC).", "r²SCAN optical spectrum in VASP, 4 runs (98 to 103 atoms): 530 to 693 s each on 16 vCPUs (AMD EPYC, Intel Xeon)."]}